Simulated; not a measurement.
{"formula": "Sc2MnRh5B2", "space_group": "P4/mbm", "property": "optical response and colour of a metal", "method": {"name": "r²SCAN", "program": "dft", "known_error": "In our tests on 21 metals, its reflectance near 633 nm missed the measured one by 4 percentage points in the median, but by 19 to 28 in copper, TiN and AuAl₂, and in an earlier test by 38 in VN."}, "notes": ["The spectrum is that of independent particles, without local fields or spin–orbit coupling. The free electrons' damping isn't calculated, but taken as 0.1 eV. The transitions between bands are smeared by 0.1 eV, and their lifetimes, which would smooth peaks and dips, are left out.", "A reflectance is a flat surface's at normal incidence, and the colour is that of its mirror reflection in daylight. They and ε are means over polarisations. The film is free-standing and has that mean ε, and the sunlight is AM1.5G. The sphere is far smaller than the wavelength, and a value for a range is a mean over photon energy. The dip is the lowest clear local minimum from 390 to 750 nm, and its place is only rough.", "These are the figures of the magnetic order that is given, and can change much with that order. The plasma energy and colour can be far off if the moments are false.", "The lowest plasmon is taken as the first energy at which ε₁ rises through zero with an ε₂ under 2, or under 5 if that zero is sharp. The strongest peak of energy loss can lie far higher. Over 8 eV ε₁ often grazes zero, so the plasmon can be many eV wide, and another zero could have counted. Its energy hasn't been tested against measurement.", "The remaining notes are on the crystal's structure and ground state.", "r²SCAN can give a metal moments that are too large, or that the real one lacks, and can choose the wrong order."], "caution": "The crystal's structure or ground state is in some doubt; see the notes after the results.", "values": {"unscreened_plasma_energy_of_free_electrons_eV": 3.19, "least_unscreened_plasma_energy_over_polarisations_eV": 2.17, "polarisation_of_plasmon_and_onset": "along c", "lowest_plasmon_eV": 13.43, "interband_onset_eV": null, "reflectance_percent": {"450 nm": 44, "550 nm": 51, "633 nm": 56, "650 nm": 56}, "permittivity_at_633_nm": {"ε1": 0.22, "ε2": 22}, "dip_in_reflectance": {"wavelength_nm": 430, "reflectance_percent": 43}, "interband_ε2": {"0.5 eV": 29, "0.75 eV": 39, "1 eV": 28, "1.25 eV": 27, "1.5 eV": 28, "2 eV": 21, "3 eV": 14, "5 eV": 11}, "colour_CIELAB": {"L*": 77, "a*": 2, "b*": 7, "C*": 7}, "sunlight_absorbed_by_an_opaque_piece_percent": 46, "daylight_through_a_10_nm_film_percent": 25, "width_of_hyperbolic_range_eV": 0.0, "absorption_of_a_small_sphere_in_water_um2_per_um3": {"400 to 700 nm": 14, "700 to 1350 nm": 4.2}, "mean_interband_ε2_from_800_to_2500_nm": 30}, "structure": {"cell": {"a": 9.33, "c": 3.046}, "sites": [["Sc", "4g", 0.1757, 0.6757, 0], ["Mn", "2a", 0, 0, 0], ["Rh", "2c", 0, 0.5, 0.5], ["Rh", "8j", 0.0707, 0.2189, 0.5], ["B", "4g", 0.3752, 0.8752, 0]], "relaxed_in": "r²SCAN", "starting_structure": "a measured one from the Crystallography Open Database"}, "ground_state": {"method": "r²SCAN", "program": "dft", "energy_above_hull_meV_per_atom": 0, "magnetic_order": "ferromagnetic", "kind_of_order_is_decided_in_this_method": false}, "notes_on_the_results": {"notes": ["The free electrons' plasma energy is 3.19 eV (2.2 across c and 4.6 along c). The plasmon is given for light polarised along c, where the crystal conducts best. That polarisation's ε₁ first rises through zero at 0.70 eV, but with an ε₂ of 40 that is too damped to count as a plasmon. The lowest zero that is sharp, or has little loss, is the plasmon at 13.43 eV.", "For light polarised along c, the ε₂ of the transitions between bands is already over 1 at 0.3 eV, the lowest energy that is looked at, so no onset is given. A clear window, in which it stays under 1 just above the plasmon, is looked for only where the plasmon lies under 5 eV.", "At 633 nm, by axis, ε is 2.5 + 22i across c and −4.4 + 23i along c. Depending on the polarisation, it reflects 54% across c and 60% along c, a contrast of 6 points.", "The absorption of a small sphere of it in water has no strong, clear peak between 0.5 and 5 eV, but rises to 47 μm² per μm³ by 5 eV. The sphere's plasmon needs ε₁ near −3.5 and a small ε₂.", "From 1.74 eV to 2.48 eV, ε₁ is negative for one polarisation and positive for another, and that is the widest of several such stretches. But to count as hyperbolic it has to be larger in size than ε₂ in both, and no such range is 0.05 eV wide. Within that stretch it comes nearest at 2.27 eV, where ε is 2.9 + 17i across c and −2.5 + 16i along c.", "The remaining notes are on the crystal's structure and ground state.", "The magnetic order is undecided, since the lowest states are too close to rank with confidence."]}, "run_times": {"this_property": ["r²SCAN single point with independent-particle optics (20 atoms, 324 k-points, 163 empty bands, spin-polarised): 38 min on 16 vCPUs (AMD EPYC)."]}}